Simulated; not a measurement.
{"formula": "NaCrSe2", "space_group": "R-3m", "property": "magnetocrystalline anisotropy and orbital moments", "method": {"name": "r²SCAN with spin–orbit coupling, in the projected form, by second variation", "program": "dft", "known_error": "On insulators with first-row d³ or high-spin d⁵ ions in our tests, it missed the measured anisotropy by up to 0.35 meV per magnetic atom. On eight of those in the DFT code, second variation missed by up to 0.13 meV, which was half of that crystal's measured value, and gave the wrong sign for one with a tiny anisotropy. r²SCAN has no unique form for spins that can tilt. On 60 random magnets with small cells, in the DFT code but with older PAW data and coarser k-meshes, the spin–orbit part in its multicollinear form, which we trust less, differed from the projected form's by a median of 21%, and had the other sign for 6. In the projected form, second variation came within 10% of self-consistent runs for 56 of the 58 of those that had both."}, "notes": ["These values belong to the calculated collinear order, which may well not be the real one, and another order would have others.", "The anisotropy is for 0 K, and includes the dipolar energy. We haven't tested the orbital moments against measurements.", "The remaining notes are on the crystal's structure and ground state.", "r²SCAN can choose the wrong magnetic order, or give one to a crystal that really has none."], "caution": "Some of these results are doubtful; see the notes after them.", "structure": {"cell": {"a": 3.762, "c": 20.287}, "sites": [["Na", "3a", 0, 0, 0], ["Cr", "3b", 0, 0, 0.5], ["Se", "6c", 0, 0, 0.2342]], "relaxed_in": "r²SCAN", "starting_structure": "a measured one from the Crystallography Open Database"}, "values": {"anisotropy_constant_MJ_per_m3": -0.051, "anisotropy_energy_meV_per_magnetic_atom": -0.026, "easy_plane_at_right_angles_to": "c", "direction_is_clear_of_the_known_error": false, "spin_magnetisation_T": 0.42, "orbital_moments_μB": {"spins along c": {"Cr": 0.003, "Se": 0.005}, "spins along a": {"Cr": -0.001, "Se": 0.004}}}, "measured": ["The measured direction of the moments is in the basal plane, at 4.2 K, by neutron diffraction, on a powder (Engelsman et al., Journal of Solid State Chemistry, 1973).", "A measured direction is that of the real order, which may not be the calculated one, and can change with temperature.", "Measured: saturation moment per atom 0.75 μB (single crystal, in a saturating field, 2 K, SQUID magnetometry)."], "ground_state": {"method": "r²SCAN", "program": "dft", "energy_above_hull_meV_per_atom": 0, "magnetic_order": "ferromagnetic", "kind_of_order_is_decided_in_this_method": false}, "notes_on_the_results": {"notes": ["Spin–orbit coupling is added to the collinear state by second variation. In r²SCAN the spin moments within atomic spheres are Cr 2.96, Se −0.09 μB. Without spin–orbit coupling, and on a rough k-mesh, the gap is about 1.4 eV.", "The spins come out lying in the plane at right angles to c. Along c they cost 0.0262 meV per magnetic atom more, so K = −0.051 MJ/m³, to within about 0.002 from the k-points and their smearing. K is less than semilocal functionals usually miss by in an insulator, so which direction is easier isn't settled.", "In meV per magnetic atom, the energy along a less that along c is made of +0.017 from spin–orbit coupling in second variation and −0.043 from the dipolar fields between the atoms (without a sample's shape). Half the change in each element's spin–orbit energy is Na +0.000, Cr −0.008, Se +0.026. That splits what two elements cause together equally between them, and would add up to the first part if second order were exact.", "Orbital moments are means over a site's atoms, projected on orthogonalised (Löwdin) atomic orbitals, in second variation, and positive where parallel to the atom's spin.", "The anisotropy field 2|K|/M would be 0.302 T, but no field, magnetic hardness or energy product is given as a value, since K's sign isn't settled.", "The dipolar part is summed over the spin density of the run without spin–orbit coupling. It leaves out each atom's field on itself, taking an atom to be all the points that lie nearest to it. With touching spheres as the atoms, it would be −0.041 meV per magnetic atom, in place of −0.043.", "In its projected form, r²SCAN sees the spin density only along the direction that is being tested, so a tilt of the spins away from that direction has no exchange field.", "The finest k-mesh has 864 points, with a smearing of 0.05 eV. The directions are compared by their free energies at that smearing. The PAW data and the cutoff, of 528 eV, are the defaults of the DFT code.", "The remaining notes are on the crystal's structure and ground state.", "The magnetic order is undecided, since the lowest states are too close to rank with confidence.", "The gap depends on the order: in r²SCAN and on the same k-points, another state, with opposed spins and no net moment, has a gap that is 0.25 eV wider.", "Without a U, the gap in r²SCAN of a compound with moments on an open d shell can be several times too narrow."]}, "run_times": {"this_property": ["r²SCAN single point (4 atoms, 108 k-points, spin-polarised): 8 s on 4 vCPUs (Intel Xeon).", "NumPy and SciPy, dipolar sum over the spin density: 11 s on 4 vCPUs (Intel Xeon).", "r²SCAN single point with force-theorem magnetic anisotropy, continued from the converged state (4 atoms, 108 k-points, 864-point k-mesh for the non-self-consistent bands, spin-polarised): 45 s on 4 vCPUs (Intel Xeon).", "Together these used 4.3 vCPU-minutes."]}}